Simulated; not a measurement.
{"what": "The passage of one Sr atom through graphene with a divacancy whose 4 rim atoms each carry one H.", "series": ["Metals through graphene with a divacancy whose 4 rim atoms each carry one H (the metal changes)", "Sr through openings in graphene (the opening changes)"], "method": "Plane-wave PAW DFT in our DFT code, with a smooth cutoff about 510 eV, Gaussian smearing of 0.05 eV, a dipole correction and a search for lower electronic states at each minimum and top. Structures, and every value that names no other method, are from r²SCAN+rVV10 on a shifted 2×2 k-mesh, at its own lattice constant. The values of HSE06+rVV10, rev-vdW-DF2, RPBE are single points at those structures, and not their own minima or saddles. HSE06's rVV10 has our DFT code's own fitted damping. RPBE has no dispersion. Each value under energies includes the change that r²SCAN+rVV10 gave on a shifted 4×4 k-mesh. The periodic cell is neutral, with one guest, and the sheet free-standing, with no substrate, metal film or field. Energies are static, with no zero-point or thermal terms, and with collinear spin and no spin–orbit coupling.", "search": "The learned potential PET-MAD-S 1.6 proposed the structures: it dropped the atom on up to ten spots of each face (or of one, where they're alike) and put it at 16 random places in the sheet, all within 2.5 Å of the defect's middle, and relaxed 10 ways through, of which 2 had their minima relaxed in DFT. The minima and tops given here were then relaxed in r²SCAN+rVV10, with every atom free and the cell fixed, the tops by a climbing elastic band. The atom was also dropped into the widest channel in r²SCAN+rVV10 itself. The path is the lowest over all those hops, which may be joined through copies by symmetry. Hops that looked far lower than the highest weren't climbed. No path was tried on which the atom stays behind in place of one of the sheet's, so a lower route may exist.", "lab_check": "The barriers are unchecked, as we found no measured one for a metal's passage through a known opening. Against related measurements, mostly on supported sheets or bulk crystals, r²SCAN+rVV10 missed two of our marks. Taking a top under the free atom's energy plus 0.3 eV as passable, it gave 4 of 5 reported outcomes (3 of them inferred with DFT's help), but not the only one that was blocked, Au at bilayer silica. For K on graphene it gave a binding 46% (0.46 eV) stronger, and a height just over 7% lower, than those on graphite, against marks of 25% and 7%. It met our marks on 6 bond lengths in graphene's holes (1.2% off on average; 4 are EXAFS fits of N-doped carbon powders) and on adatoms' sites and magnetism (5 of 6 right, but not Co's site).", "known_errors": "The search can miss a lower path or minimum. A second one, with other random starts and twice the effort, moved 5 of 58 random cases' barriers by over 0.1 eV: one down by 0.4 eV (53%), and four up by 8 to 14%. Another learned potential led DFT to a barrier over 0.1 eV lower in 2 of 27 (by 4 to 5%), and to such a deeper minimum in 1 of 28 (by 7% of its binding). Cells about twice as large moved 10 barriers by 0.05 eV on average (1.5% of their mean, but 45% of the smallest), and their binding energies by up to 7%, though the cases that depend most on the k-mesh weren't among them. In 4 cases VASP, on the same structures, differed by up to 0.02 eV in the barrier (at most 8%) and up to 0.13 eV in the binding energy (29% of that one).", "definitions": "A minimum counts if the guest has pulled none of the sheet's atoms from its place and lies within 3.3 Å of the defect's axis, or else only where no other was found. A landing is the lowest such one that an atom dropped from that side relaxed into, which can lie within the sheet, or at which the proposed paths stopped at over 0.5 Å from the middle on that side, if the way from there has the same top. A barrier is the path's top over that landing, so it leaves out the energy to get away again afterwards. The binding energy is the free atom's and the empty sheet's, less that of the deepest minimum that counts, which needn't lie on the path. A height is over the sheet's middle plane, as that lies about the atom. The solid metal is fcc Sr.", "empty_sheet": {"cell": "C70H4", "unstrained_lattice_constant_A": 2.455, "faces_are_alike": true, "widest_straight_channel_radius_to_the_nuclei_A": 1.35, "buckling_A": 1.16, "cell_moment_muB": {"r²SCAN+rVV10": 0.0, "HSE06+rVV10": 0.0, "rev-vdW-DF2": 0.0, "RPBE": 0.0}, "work_function_of_the_upper_face_eV": 4.27, "about": "This is the lowest form that was found from starts near the plain cut. One whose atoms have hopped to other sites could be lower.", "largest_move_as_the_opening_relaxed_A": 1.48}, "free_atom_moment_muB": {"r²SCAN+rVV10": 0.0, "HSE06+rVV10": 0.0, "rev-vdW-DF2": 0.0, "RPBE": 0.0}, "energies": {"barrier_from_above_eV": {"r²SCAN+rVV10": 3.47, "HSE06+rVV10": 3.64, "rev-vdW-DF2": 3.28, "RPBE": 3.0}, "binding_energy_eV": {"r²SCAN+rVV10": 1.64, "HSE06+rVV10": 1.39, "rev-vdW-DF2": 1.25, "RPBE": 0.69}, "top_over_the_free_atom_eV": {"r²SCAN+rVV10": 1.92, "HSE06+rVV10": 2.29, "rev-vdW-DF2": 2.04, "RPBE": 2.38}, "top_over_the_deepest_minimum_eV": {"r²SCAN+rVV10": 3.56, "HSE06+rVV10": 3.69, "rev-vdW-DF2": 3.29, "RPBE": 3.07}, "deepest_minimum_over_the_solid_metal_eV": {"r²SCAN+rVV10": 0.34}, "top_over_the_solid_metal_eV": {"r²SCAN+rVV10": 3.9}, "deepest_minimum_over_an_adatom_on_the_perfect_sheet_eV": {"r²SCAN+rVV10": -0.39, "HSE06+rVV10": -0.38, "rev-vdW-DF2": -0.32, "RPBE": -0.33}, "top_over_an_adatom_on_the_perfect_sheet_eV": {"r²SCAN+rVV10": 3.17, "HSE06+rVV10": 3.31, "rev-vdW-DF2": 2.97, "RPBE": 2.74}}, "agreement": {"barrier_from_above": "The 4 functionals span 0.64 eV (18% of r²SCAN+rVV10's value), and agree on the sign.", "binding_energy": "The 4 functionals span 0.95 eV (58% of r²SCAN+rVV10's value), and agree on the sign.", "top_over_the_free_atom": "The 4 functionals span 0.46 eV (24% of r²SCAN+rVV10's value), and agree on the sign."}, "rates": {"about": "log₁₀ of the passages a second of an atom at the upper landing, by Arrhenius's law with an assumed, and not calculated, attempt frequency of 10¹³ per second. It leaves out getting away on the far side, and the atom's leaving by easier ways.", "at_100_C": {"r²SCAN+rVV10": -33.9, "HSE06+rVV10": -36.2, "rev-vdW-DF2": -31.3, "RPBE": -27.5, "spread_in_decades": 8.6}, "at_400_C": {"r²SCAN+rVV10": -13.0, "HSE06+rVV10": -14.3, "rev-vdW-DF2": -11.6, "RPBE": -9.5, "spread_in_decades": 4.8}}, "landing_from_above": {"height_A": 2.18, "nearest_neighbours_A": {"C": [2.5, 2.51, 2.84, 2.84, 2.85, 2.86]}, "guest_hirshfeld_moment_muB": 0.0, "guest_bader_charge_e": 1.4, "largest_move_of_a_sheet_atom_A": 0.27, "cell_moment_muB": {"r²SCAN+rVV10": 0.0, "HSE06+rVV10": 0.0, "rev-vdW-DF2": 0.0, "RPBE": 0.0}, "work_function_of_the_upper_face_eV": 2.93}, "deepest_minimum": {"height_A": 1.6, "nearest_neighbours_A": {"C": [2.7, 2.7, 2.71, 2.71]}, "guest_hirshfeld_moment_muB": 0.0, "guest_bader_charge_e": 1.52, "largest_move_of_a_sheet_atom_A": 2.21, "cell_moment_muB": {"r²SCAN+rVV10": 0.0, "HSE06+rVV10": 0.0, "rev-vdW-DF2": 0.0, "RPBE": 0.0}, "work_function_of_the_upper_face_eV": 3.19}, "top_of_the_path": {"height_A": 0.0, "nearest_neighbours_A": {"H": [2.33, 2.33, 2.33, 2.33], "C": [2.43, 2.43, 2.43, 2.43, 2.82, 2.82, 2.82, 2.82]}, "guest_hirshfeld_moment_muB": 0.0, "guest_bader_charge_e": 1.53, "largest_move_of_a_sheet_atom_A": 1.05, "cell_moment_muB": {"r²SCAN+rVV10": 0.0, "HSE06+rVV10": 0.0, "rev-vdW-DF2": 0.0, "RPBE": 0.0}, "about_the_moments": "On the finer k-mesh r²SCAN+rVV10 gives the cell 0.24 μB, so these moments, and the splitting of any levels, come partly from the coarser one.", "work_function_of_the_upper_face_eV": 3.74, "energy_of_bending_the_sheet_alone_eV": 3.99}, "path": {"about": "From above to below, in r²SCAN+rVV10, without the finer mesh. Energies count from the landing from above, and the images' include the smearing's entropy.", "steps": [{"minimum_eV": 0.0, "height_A": 2.18, "nearest_neighbours_A": {"C": [2.5, 2.51, 2.84, 2.84, 2.85, 2.86]}}, {"hop": "climbed", "top_eV": 3.49, "images_height_A": [2.18, 2.06, 1.69, 1.31, 0.0, -1.32, -1.69, -2.05, -2.18], "images_eV": [0.0, 0.37, 1.17, 1.77, 3.49, 1.76, 1.16, 0.4, 0.0], "images_cell_moment_muB": [0, 0, 0, 0, 0, 0, 0, 0, 0]}, {"minimum_eV": 0.0, "height_A": -2.18, "nearest_neighbours_A": {"C": [2.5, 2.51, 2.84, 2.84, 2.85, 2.86]}}], "crosses_this_far_from_the_axis_A": 0.0}, "structures": {"about": "Cartesian positions in Å, from r²SCAN+rVV10, of the guest and of 24 of the sheet's atoms about its way.", "cell": [[14.728, 0.0, 0.0], [-7.364, 12.755, 0.0], [0.0, 0.0, 14.0]], "empty": ["C -1.83 2.49 0.25", "C -0.61 1.87 0.58", "C -1.84 3.91 0.16", "C 0.61 -1.87 -0.58", "C 1.83 -2.49 -0.25", "C 1.92 0.40 0.58", "C 3.07 -0.34 0.25", "C 0.61 2.52 0.52", "C 1.87 1.79 0.52", "C 0.62 3.92 0.30", "C 3.05 -1.76 0.00", "C 3.08 2.50 0.30", "C -4.30 -0.36 -0.16", "C -3.08 -2.50 -0.30", "C -3.07 0.34 -0.25", "C -1.92 -0.40 -0.58", "C -3.05 1.76 0.00", "C -0.62 -3.92 -0.30", "C -1.87 -1.79 -0.52", "C -0.61 -2.52 -0.52", "H -1.04 0.14 -0.86", "H -0.64 0.83 0.86", "H 1.04 -0.14 0.86", "H 0.64 -0.83 -0.86"], "landing_from_above": ["Sr -1.24 -2.15 1.61", "C -1.82 2.48 0.27", "C -0.60 1.87 0.57", "C -1.83 3.91 0.21", "C 0.58 -1.84 -0.56", "C 1.82 -2.47 -0.24", "C 1.92 0.42 0.57", "C 3.06 -0.33 0.28", "C 0.63 2.54 0.57", "C 1.88 1.81 0.57", "C 0.63 3.93 0.38", "C 3.03 -1.76 0.04", "C 3.09 2.51 0.38", "C -4.30 -0.36 -0.21", "C -3.10 -2.52 -0.51", "C -3.05 0.33 -0.24", "C -1.89 -0.42 -0.56", "C -3.04 1.74 0.03", "C -0.63 -3.94 -0.51", "C -1.89 -1.82 -0.78", "C -0.63 -2.55 -0.79", "H -1.01 0.13 -0.86", "H -0.60 0.81 0.75", "H 1.00 -0.11 0.76", "H 0.62 -0.81 -0.86"], "deepest_minimum": ["Sr -0.02 -0.04 1.15", "C -1.83 2.52 -0.34", "C -0.56 1.95 -0.60", "C -1.84 3.91 -0.01", "C 0.56 -1.95 -0.67", "C 1.83 -2.52 -0.37", "C 1.97 0.49 -0.60", "C 3.09 -0.33 -0.34", "C 0.66 2.58 -0.24", "C 1.90 1.86 -0.24", "C 0.63 3.94 0.14", "C 3.06 -1.77 -0.33", "C 3.09 2.52 0.14", "C -4.30 -0.36 -0.05", "C -3.09 -2.52 0.07", "C -3.10 0.33 -0.37", "C -1.97 -0.49 -0.67", "C -3.06 1.77 -0.33", "C -0.64 -3.94 0.07", "C -1.91 -1.87 -0.32", "C -0.66 -2.58 -0.32", "H -1.25 -0.17 -1.39", "H -0.46 1.16 -1.32", "H 1.24 0.18 -1.32", "H 0.48 -1.17 -1.39"], "top_of_the_path": ["Sr 0.00 0.00 0.00", "C -1.85 2.50 0.43", "C -0.71 2.02 1.16", "C -1.84 3.92 0.24", "C 0.71 -2.02 -1.16", "C 1.85 -2.50 -0.43", "C 2.10 0.39 1.16", "C 3.08 -0.35 0.44", "C 0.63 2.56 0.98", "C 1.91 1.82 0.98", "C 0.63 3.92 0.55", "C 3.02 -1.74 0.00", "C 3.08 2.51 0.55", "C -4.31 -0.37 -0.24", "C -3.08 -2.51 -0.55", "C -3.08 0.35 -0.44", "C -2.10 -0.39 -1.16", "C -3.02 1.74 0.00", "C -0.63 -3.92 -0.55", "C -1.91 -1.82 -0.98", "C -0.63 -2.56 -0.98", "H -1.45 0.18 -1.82", "H -0.88 1.16 1.82", "H 1.45 -0.18 1.82", "H 0.88 -1.16 -1.82"]}, "run_times": ["relaxation with r²SCAN+rVV10 in our DFT code (2 atoms): 4 s on 8 vCPUs (AMD EPYC).", "starting structures, relaxed by the learned potential PET-MAD-S 1.6 (74 atoms): 76 s on 4 vCPUs (AMD EPYC).", "r²SCAN+rVV10 relaxations in our DFT code, with searches for lower electronic states, 19 runs (74 to 75 atoms): 94 to 579 s each on 16 vCPUs (AMD EPYC, Intel Xeon).", "a search for resting places and paths, by the learned potential PET-MAD-S 1.6 (75 atoms): 2,499 s on 8 vCPUs (AMD EPYC).", "r²SCAN+rVV10 climbing elastic band in our DFT code, with a search for lower electronic states at its top, 2 runs (75 atoms): 612 to 684 s each on 16 vCPUs (AMD EPYC, Intel Xeon).", "single points in our DFT code, with searches for lower electronic states, by r²SCAN+rVV10, rev-vdW-DF2, RPBE, 5 runs (1 to 75 atoms): 69 to 634 s each on 16 vCPUs (AMD EPYC, Intel Xeon).", "HSE06+rVV10 single point in our DFT code, started from r²SCAN+rVV10's, with searches for lower electronic states, 3 runs (75 atoms): 30 to 43 s each on one H100.", "single points in our DFT code, with searches for lower electronic states, by r²SCAN+rVV10 (74 atoms): 172 s on 16 vCPUs (AMD EPYC).", "HSE06+rVV10 single point in our DFT code, started from r²SCAN+rVV10's, with searches for lower electronic states, 2 runs (1 to 74 atoms): 14 to 33 s each on one H200.", "r²SCAN+rVV10 relaxation of the solid metal in our DFT code (1 atoms): 63 s on 8 vCPUs (AMD EPYC)."]}